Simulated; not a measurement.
{"formula": "Co2Ni5Cu2", "space_group": "C2/m", "property": "relaxed structure and formation energy", "method": {"name": "r²SCAN", "program": "dft", "known_error": "On magnetic metals in our tests, it missed measured formation enthalpies by 0.08 eV per atom and volumes by 2% on average. Its competing phases and elements may have used any of our builds. Put on one zero, their energies agreed within 0.13 meV per atom in nine of ten, but about one magnetic run in fifty ended in another state."}, "notes": ["A learned potential took the relaxation's first steps, and DFT finished it. No distortion of lower symmetry was looked for, except any that an order of spins or orbitals brings, so the crystal may be unstable against one.", "The hull is built from a list of measured and predicted phases of these elements, in the same method. Most of those were relaxed by a learned potential and then loosely by DFT, which in a few left the potential's cell as it was.", "In our tests the cohesive energies of 22 transition metals missed by 0.4 eV per atom on average, and a compound carries its elements' errors in proportion.", "The states at the Fermi level are averaged over about 0.1 eV.", "A label such as Ni1 counts that element's sites, in the structure's order.", "The formation energy is relative to ferromagnetic fcc Co (lower in r²SCAN than its usual form), ferromagnetic fcc Ni and fcc Cu.", "Our list of phases has no other structure of this formula, so none was compared.", "r²SCAN puts the magnetic metals Cr, Fe and Co too low in energy beside many of their compounds, so one that has been made can seem unstable, most of all where that element is among its competing phases. In our tests, the formation energies of CoSb, Co₂P, Zr₂Co, HfCo₂, FeGe, FeSi and Cr₃Si lay about 0.1 to 0.2 eV per atom above measured ones, but those of Pt's alloys with Cr or Fe (CrPt₃, FePt, FePt₃ and Fe₃Pt) lay about as far below.", "r²SCAN can give a metal moments that are too large, or that the real one lacks, and can choose the wrong order."], "structure": {"cell": {"a": 7.9, "b": 3.474, "c": 7.476, "beta": 109.34}, "sites": [["Co", "4i", 0.3301, 0, 0.1078], ["Ni", "2a", 0, 0, 0], ["Ni", "4i", 0.0054, 0, 0.6696], ["Ni", "4i", 0.3393, 0, 0.7854], ["Cu", "4i", 0.3318, 0, 0.4446]], "relaxed_in": "r²SCAN", "before_relaxation": {"source": "a calculated one from the Alexandria database", "space_group": "C2/m", "cell": {"a": 7.939, "b": 3.524, "c": 7.535, "beta": 108.69}, "sites": [["Co", "4i", 0.3298, 0, 0.1071], ["Ni", "2a", 0, 0, 0], ["Ni", "4i", 0.005, 0, 0.6704], ["Ni", "4i", 0.3391, 0, 0.7859], ["Cu", "4i", 0.3319, 0, 0.4439]]}}, "values": {"formation_energy_eV_per_atom": 0.039, "energy_above_hull_meV_per_atom": 51, "cohesive_energy_eV_per_atom": 4.46, "band_gap_eV": 0.0, "states_at_fermi_level_per_eV_per_atom": 0.79, "unenhanced_sommerfeld_coefficient_mJ_per_K2_per_mol_of_atoms": 1.85, "density_g_per_cm3": 9.24, "volume_Å3_per_atom": 10.75, "magnetic_order": "ferromagnetic", "kind_of_order_is_decided_in_this_method": true, "net_moment_μB_per_formula_unit": 6.93, "dimensions_of_bonding": 3, "is_polar": false, "nearest_neighbours_Å": {"Co–Co": 2.42, "Ni–Ni": 2.42, "Co–Ni": 2.44, "Cu–Cu": 2.47}, "neighbours": {"Co": "2 Co at 2.42 Å, 9 Ni at 2.44 to 2.49 Å and 1 Cu at 2.51 Å [cuboctahedron]", "Ni1": "6 Ni (4 at 2.42 and 2 at 2.48 Å) and 6 Co (2 at 2.46 and 4 at 2.49 Å) [cuboctahedron]", "Ni2": "2 Co at 2.46 Å, 5 Cu (2 at 2.48, 2 at 2.49 and 1 at 2.51 Å) and 5 Ni at 2.48 to 2.51 Å [cuboctahedron]", "Ni3": "5 Ni (2 at 2.42, 1 at 2.49 and 2 at 2.50 Å), 4 Co (1 at 2.44, 1 at 2.47 and 2 at 2.48 Å) and 3 Cu (2 at 2.50 and 1 at 2.53 Å) [cuboctahedron]", "Cu": "3 Cu (2 at 2.47 and 1 at 2.51 Å), 8 Ni at 2.48 to 2.53 Å and 1 Co at 2.51 Å [cuboctahedron]"}, "lowest_mixture_of_other_formulas": [{"formula": "CoNi8", "space_group": "I4/mmm", "share_of_atoms": 0.429, "formation_energy_eV_per_atom": -0.007, "structure_is_from": "Alexandria"}, {"formula": "CoNi", "space_group": "Pmma", "share_of_atoms": 0.349, "formation_energy_eV_per_atom": -0.024, "structure_is_from": "our own calculations"}, {"formula": "Cu", "share_of_atoms": 0.222}], "energy_above_that_mixture_meV_per_atom": 51}, "run_times": {"relaxation_and_ground_state": ["The learned potential PET-OMat, first guess at the structure, which DFT may not use (9 atoms): 10 s on 4 vCPUs (AMD EPYC).", "r²SCAN single point, 2 runs (9 atoms): 20 s (98 k-points, spin-polarised) and 27 s (540 k-points, light settings) on 4 vCPUs (AMD EPYC).", "r²SCAN single point, 30 runs (spin-polarised): from 9 s (9 atoms, 576 k-points, light settings) to 3.0 min (36 atoms, 144 k-points, light settings) on 16 vCPUs (AMD EPYC), summing to 21 min.", "r²SCAN relaxation, 4 runs (spin-polarised): from 28 s (9 atoms, 480 k-points, 6 steps) to 2.0 min (18 atoms, 240 k-points, 11 steps) on 16 vCPUs (AMD EPYC), summing to 3.9 min.", "r²SCAN single point, 3 runs (18 atoms, spin-polarised, light settings): from 2.0 min (270 k-points) to 4.8 min (288 k-points) on 16 vCPUs (AMD EPYC), summing to 8.8 min.", "r²SCAN single point with band energies, 2 runs (9 atoms, 1,152 k-points, bands at 307 k-points, spin-polarised): 41 to 52 s each on 16 vCPUs (AMD EPYC).", "Together these used 9.6 vCPU-hours."]}}